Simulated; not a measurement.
{"formula": "Fe5Rh6Ge", "space_group": "P2/m", "property": "plasma frequency and Fermi velocity", "method": {"name": "r²SCAN", "program": "The DFT code and BoltzTraP2 26.3.1", "known_error": "In our tests on 28 metals, its plasma frequencies missed the measured ones by 13% in the median and were mostly too high, most of all in the magnets Fe and FeSn, at 1.7 and 2.6 times the measured."}, "notes": ["BoltzTraP2 interpolated the bands from 14906 irreducible k-points. The sums over the Fermi surface are at 300 K, without spin–orbit coupling. The plasma frequency is Drude's, unscreened. All electrons are taken to have one mean free path λ, which isn't calculated. Correlations that make electrons heavier are left out.", "These are the figures of the magnetic order that is given, and can change much with that order.", "The remaining notes are on the crystal's structure and ground state.", "r²SCAN puts the magnetic metals Cr, Fe and Co too low in energy beside many of their compounds, so one that has been made can seem unstable, most of all where that element is among its competing phases.", "r²SCAN can give a metal moments that are too large, or that the real one lacks, and can choose the wrong order."], "caution": "The crystal's structure or ground state is in some doubt; see the notes after the results.", "values": {"plasma_frequency_eV": 3.72, "rms_fermi_velocity_1e5_m_per_s": 4.91, "resistivity_times_mean_free_path_1e-16_ohm_m2": 21.1, "lowest_plasma_frequency_eV": 3.4, "highest_plasma_frequency_eV": 4.1, "resistivity_times_mean_free_path_along_best_axis_1e-16_ohm_m2": 17.6, "resistivity_times_mean_free_path_along_worst_axis_1e-16_ohm_m2": 25.8, "spin_polarisation_of_current_percent": 68}, "structure": {"cell": {"a": 4.298, "b": 5.815, "c": 6.657, "beta": 104.69}, "sites": [["Fe", "1a", 0, 0, 0], ["Fe", "2m", 0.3561, 0, 0.6562], ["Fe", "2n", 0.3565, 0.5, 0.6538], ["Rh", "2j", 0.5, 0.2504, 0], ["Rh", "4o", 0.1323, 0.2508, 0.3215], ["Ge", "1b", 0, 0.5, 0]], "relaxed_in": "r²SCAN", "starting_structure": "a calculated one from the Alexandria database"}, "ground_state": {"method": "r²SCAN", "program": "dft", "energy_above_hull_meV_per_atom": 5, "magnetic_order": "ferromagnetic"}, "notes_on_the_results": {"notes": ["The plasma frequency is 4.10 eV normal to the bc plane, 3.65 along b and 3.40 along c, with a root mean square of 3.72.", "The resistivity times λ is 17.6 × 10⁻¹⁶ Ω m² at 2° from the normal to the bc plane, 21.4 along b and 25.8 at 2° from c, with a harmonic mean of 21.1.", "The mean plasma frequency is 3.41 eV for the majority spin and 1.49 eV for the minority spin, which add in squares. In these sums the two spins have 0.11 and 0.18 states per eV and atom, with root-mean-square velocities of 7.30 and 2.49 × 10⁵ m/s. With one relaxation time, the current's spin polarisation is 68%, in favour of the majority spin.", "The remaining notes are on the crystal's structure and ground state.", "The ground state leaves out spin–orbit coupling, which is strong on Rh, and can change or remove the moments, and with them the order and any gap."]}, "run_times": {"this_property": ["r²SCAN single point with band energies, 84 runs (12 atoms, 540 k-points, spin-polarised): from 36 s (bands at 321 k-points) to 63 s (bands at 320 k-points) on 16 vCPUs (AMD EPYC), summing to 66 min.", "BoltzTraP2, band interpolation and Boltzmann transport, 4 runs (12 atoms, 14 bands): from 18 s (962 irreducible k-points) to 48 s (2,568 irreducible k-points) on 4 vCPUs (AMD EPYC), summing to 1.9 min.", "BoltzTraP2, band interpolation and Boltzmann transport, 2 runs (12 atoms, 14 bands): 3.0 min (7,236 irreducible k-points) and 13 min (14,906 irreducible k-points) on 32 vCPUs.", "Together these used 26 vCPU-hours."]}}